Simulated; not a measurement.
{"formula": "Cu3NbTe4", "space_group": "P-43m", "property": "band gap under pressure", "method": {"name": "r²SCAN+rVV10, from cells of slightly less and more volume with the shape and atoms relaxed, at 0 K", "program": "dft", "known_error": "In our tests of r²SCAN on nine mostly stiff crystals without moments, the gap's dE/d ln V was on average 1.0 eV from the measured one and its dE/dP 7 meV per GPa, though a soft crystal's error per GPa can be many times that."}, "notes": ["The slopes leave out spin–orbit coupling, which can change them.", "The remaining notes are on the crystal's structure and ground state.", "r²SCAN+rVV10 puts Cu's and Ag's filled d levels too high, so such a compound's gap is typically 0.6 to 1.1 eV too narrow, and can close."], "caution": "Some of these results are doubtful; see the notes after them.", "values": {"gap_slope_with_pressure_meV_per_GPa": -32.7, "gap_slope_with_log_volume_eV": 1.25, "least_direct_gap_slope_with_log_volume_eV": 0.38, "hydrostatic_bulk_modulus_GPa": 38.2}, "structure": {"cell": {"a": 5.905}, "sites": [["Cu", "3c", 0, 0.5, 0.5], ["Nb", "1b", 0.5, 0.5, 0.5], ["Te", "4e", 0.2407, 0.2407, 0.2407]], "relaxed_in": "r²SCAN+rVV10", "starting_structure": "a calculated one from the Materials Project"}, "ground_state": {"method": "r²SCAN+rVV10", "program": "dft", "energy_above_hull_meV_per_atom": 0, "band_gap_eV": 1.07, "band_gap_with_spin_orbit_eV": 0.99, "magnetic_order": "none"}, "notes_on_the_results": {"notes": ["With 2% less and more volume (steps of 0.02 in ln V), and the shape and atoms relaxed, the pressure changes by +0.80 and −0.72 GPa, which is a bulk modulus of 38.2 GPa.", "The r²SCAN+rVV10 gap changes by −26 meV when squeezed and by +24 meV when stretched, so dE/d ln V is 1.25 eV and dE/dP is −32.7 meV per GPa.", "The least direct gap changes by −8 meV when squeezed and by +8 meV when stretched, so its dE/d ln V is 0.38 eV and its dE/dP is −9.9 meV per GPa.", "A slope of under 1 eV in the volume is within the method's error, so even its sign is unsure."]}, "run_times": {"this_property": ["r²SCAN+rVV10 relaxation in a fixed cell, 3 runs (8 atoms, 256 k-points): from 25 s (1 step) to 58 s (4 steps) on 4 vCPUs (AMD EPYC), summing to 2.3 min.", "r²SCAN+rVV10 single point with band energies, 3 runs (8 atoms, 54 k-points, bands at 27 k-points): 26 to 33 s each on 4 vCPUs (Intel Xeon), summing to 91 s.", "Together these used 15 vCPU-minutes."]}}